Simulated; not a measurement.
{"formula": "BaV6S8", "space_group": "R-3", "property": "magnetic ground state among collinear orders", "method": {"name": "r²SCAN", "program": "dft", "known_error": "On metals of V to Ni other than oxides and halides in our tests, it told rightly whether a magnet has a net moment or is an antiferromagnet in 82 of 96, made strong magnets' net moments 14% too large on average, and gave moments to 13 of 22 that have no magnetic order. Its competing phases and elements may have used any of our builds. Put on one zero, their energies agreed within 0.13 meV per atom in nine of ten, but about one magnetic run in fifty ended in another state."}, "notes": ["The moments are spins alone, and a site's is that within a sphere whose radius is about 0.4 of its atom's shortest bond.", "Plain r²SCAN's moments in the antiferromagnetic metals that we tested were about right where the measured ones are large, but 1 to 2 μB too high where those are about 2 μB or less. Plain r²SCAN also gives moments, small or large, to many metals that have no magnetic order.", "Without a U, r²SCAN can turn an insulating sulfide or selenide with moments into a metal, as r²SCAN did GaV₄S₈ in our tests, though most such metals had no gap in HSE06 either.", "r²SCAN's large moments on V made several metals' volumes over 5% too large in our tests."], "caution": "Some of these results are doubtful; see the notes after them.", "values": {"magnetic_order": "antiferromagnetic", "kind_of_order_is_decided_in_this_method": true, "net_moment_μB_per_formula_unit": 0.0, "site_moments_μB": {"V": [1.58, -1.58]}, "list_of_orders": [{"order": "the ground state's order (spins opposed in all of the V–V pairs at 2.85 Å, none at 2.88 Å, all at 3.17 Å and none at 4.55 Å)", "energy_meV_per_magnetic_atom": -124}, {"order": "spins opposed in 2/3 of the V–V pairs at 2.85 Å, 1/3 at 2.88 Å, 2/3 at 3.17 Å and 1/3 at 4.55 Å", "energy_meV_per_magnetic_atom": -103}, {"order": "spins opposed in all of the V–V pairs at 2.85 Å, none at 2.88 Å, none at 3.17 Å and all at 4.55 Å", "energy_meV_per_magnetic_atom": -99}, {"order": "spins opposed in 1/3 of the V–V pairs at 2.85 Å, 2/3 at 2.88 Å, all at 3.17 Å and 2/3 at 4.55 Å", "energy_meV_per_magnetic_atom": -98}, {"order": "parallel spins", "energy_meV_per_magnetic_atom": 0}]}, "structure": {"cell": {"a": 9.323, "c": 11.518}, "sites": [["Ba", "3a", 0, 0, 0], ["V", "18f", 0.013, 0.1861, 0.3967], ["S", "6c", 0, 0, 0.2581], ["S", "18f", 0.0229, 0.3088, 0.5862]], "relaxed_in": "r²SCAN", "starting_structure": "a calculated one from the Alexandria database"}, "ground_state": {"method": "r²SCAN", "program": "dft", "energy_above_hull_meV_per_atom": 115}, "notes_on_the_results": {"notes": ["By their coarse meshes of k-points, the list's energies can be several meV off.", "Spins are opposed in half of the V–V pairs at 2.91 Å and in all at 3.16 Å. The spins form alternating (001) layers, 1.5 to 2.4 Å apart. The pairs that S bridges at over 140° are V–S–V at 4.58 Å (140°), all parallel.", "This is the lowest state found from 14 collinear starts. The list's distances and energies, per V, are from rougher runs with fewer k-points, on the structure relaxed from parallel spins. With the two compared states relaxed and with the full k-points, this state lies 131 meV per V below parallel spins. The list leaves out further states, from −96 up."]}}